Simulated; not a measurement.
{"formula": "Mg2ZnS3", "space_group": "Cc", "property": "Seebeck coefficient against doping and temperature", "of": {"carriers": "electrons"}, "method": {"name": "Boltzmann equation at a constant relaxation time, on r²SCAN's bands with spin–orbit coupling", "program": "The DFT code and BoltzTraP2 26.3.1"}, "notes": ["BoltzTraP2 interpolated the bands from 274 k-points that symmetry leaves distinct, and misses further points near the edges by about 2 meV.", "Each mass is that of one parabolic band with as many electrons and the same conductivity or Seebeck coefficient.", "The values without an axis are for grains of all orientations side by side. In so low a symmetry the axes are the conductivity's principal ones, which are found anew at each doping and temperature.", "While one sign of carrier conducts, the coefficient depends on how the relaxation time changes with energy, and not on its length. The second set of values has scattering in proportion to the density of states, which in doped crystals missed measurements by more, nearly always falling short, and sometimes had the wrong sign.", "Doping only moves the Fermi level in the static crystal's bands, which is crude at 10²¹ per cm³. Phonon drag and polarons are left out, and whether the crystal can be so doped or so heated isn't calculated.", "The remaining notes are on the crystal's structure and ground state.", "The gap in r²SCAN is typically 20 to 30% too narrow, by our tests."], "caution": "Some of these results are doubtful; see the notes after them.", "values": {"net_doping_per_cm3": [1e+18, 1e+19, 1e+20, 1e+21], "seebeck_coefficient_microvolt_per_K": {"300 K": [-320, -142, -38, null], "600 K": [-411, -220, -79, null], "900 K": [-472, -278, -126, null]}, "seebeck_coefficient_with_scattering_by_density_of_states_microvolt_per_K": {"300 K": [-271, -103, -18, null], "600 K": [-359, -172, -35, null], "900 K": [-410, -217, -53, null]}, "seebeck_coefficient_by_axis_microvolt_per_K": {"best conducting": {"300 K": [-321, -142, -38, null], "600 K": [-412, -221, -80, null], "900 K": [-472, -279, -126, null]}, "second": {"300 K": [-320, -141, -38, null], "600 K": [-411, -220, -79, null], "900 K": [-472, -278, -126, null]}, "third": {"300 K": [-320, -141, -37, null], "600 K": [-411, -220, -79, null], "900 K": [-471, -278, -126, null]}}, "conductivity_over_relaxation_time_1e18_per_ohm_m_s": {"300 K": [0.11, 1.0, 9.0, null], "600 K": [0.1, 0.99, 8.8, null], "900 K": [0.096, 0.94, 8.5, null]}, "conductivity_over_relaxation_time_by_axis_1e18_per_ohm_m_s": {"best conducting": {"300 K": [0.11, 1.1, 9.4, null], "600 K": [0.1, 1.0, 9.2, null], "900 K": [0.099, 0.98, 8.8, null]}, "second": {"300 K": [0.1, 1.0, 8.9, null], "600 K": [0.1, 0.99, 8.7, null], "900 K": [0.095, 0.94, 8.4, null]}, "third": {"300 K": [0.1, 1.0, 8.8, null], "600 K": [0.099, 0.97, 8.6, null], "900 K": [0.093, 0.92, 8.3, null]}}, "fermi_level_above_the_conduction_band_bottom_eV": {"300 K": [-0.03, 0.05, 0.28, null], "600 K": [-0.12, 0.02, 0.27, null], "900 K": [-0.23, -0.04, 0.24, null]}, "conductivity_mass_in_electron_masses": {"300 K": [0.27, 0.27, 0.31, null], "600 K": [0.28, 0.28, 0.32, null], "900 K": [0.29, 0.3, 0.33, null]}, "seebeck_mass_in_electron_masses": {"300 K": [0.26, 0.26, 0.27, null], "600 K": [0.26, 0.27, 0.3, null], "900 K": [0.28, 0.29, 0.35, null]}, "highest_power_factor_over_relaxation_time_1e10_W_per_m_K2_s": {"300 K": 3.4, "600 K": 13, "900 K": 28}, "doping_at_that_power_factor_per_cm3": {"300 K": 3e+20, "600 K": 4e+20, "900 K": 4e+20}, "seebeck_coefficient_at_that_power_factor_microvolt_per_K": {"300 K": -38, "600 K": -72, "900 K": -99}, "with_a_coefficient_of_at_least_100_microvolt_per_K": {"highest_power_factor_over_relaxation_time_1e10_W_per_m_K2_s": {"300 K": 2.1, "600 K": 5.8, "900 K": 27}, "doping_at_that_power_factor_per_cm3": {"300 K": 1e+19, "600 K": 4e+19, "900 K": 4e+20}, "seebeck_coefficient_at_that_power_factor_microvolt_per_K": {"300 K": -129, "600 K": -130, "900 K": -100}}, "gap_of_these_bands_eV": 3.58}, "structure": {"cell": {"a": 6.821, "b": 11.833, "c": 6.811, "beta": 109.32}, "sites": [["Mg", "4a", 0, 0.0836, 0], ["Mg", "4a", 0.001, 0.2529, 0.5003], ["Zn", "4a", 0.0017, 0.4187, 0.0016], ["S", "4a", 0.3662, 0.4156, 0.1202], ["S", "4a", 0.3795, 0.2439, 0.6211], ["S", "4a", 0.3816, 0.0777, 0.1346]], "relaxed_in": "r²SCAN", "starting_structure": "a calculated one from the Alexandria database"}, "ground_state": {"method": "r²SCAN", "program": "dft", "energy_above_hull_meV_per_atom": 31, "magnetic_order": "none"}, "notes_on_the_results": {"notes": ["The bands have a gap of 3.58 eV, against a gap of 3.60 eV without spin–orbit coupling.", "Within 0.3 eV of their bottom, the conduction bands have minima at Γ (one valley).", "A null Seebeck coefficient at one doping is where the Fermi level would lie over 0.5 eV beyond the gap, which wasn't calculated.", "The highest power factor is sought among the dopings of 10¹⁷ to 10²¹ per cm³ that give the coefficient the carriers' own sign, and leave the Fermi level within 0.5 eV of the gap. At 300, 600 and 900 K it is still rising at one of those limits. At 300, 600 and 900 K its coefficient is under 100 μV/K in size, so the carriers' own conduction of heat would leave a poor thermoelectric."], "on_the_method": {"known_error": "In our only tests with gaps over 1 eV in r²SCAN, on three oxides and TiCoSb, whose gaps reach 2.2 eV, it fell short of all 14 measured coefficients, typically by a third."}}, "run_times": {"this_property": ["r²SCAN+SOC single point with band energies, 3 runs (12 atoms, 36 k-points): from 26 s (bands at 55 k-points) to 85 s (bands at 196 k-points) on 16 vCPUs (AMD EPYC), summing to 2.4 min.", "BoltzTraP2, band interpolation and Boltzmann transport (12 atoms, 20 bands, 274 irreducible k-points): 7 s on 4 vCPUs (Intel Xeon).", "BoltzTraP2, band interpolation and search for valleys (12 atoms, 20 bands, 274 irreducible k-points): 4 s on 4 vCPUs (Intel Xeon).", "Together these used 39 vCPU-minutes."]}}